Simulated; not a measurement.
{"formula": "Ba4Cu3Ge20", "space_group": "Pm-3n", "property": "relaxed structure and ground state", "method": {"name": "SCAN", "program": "VASP 6.6.1", "in_general": "The crystal is relaxed with density functional theory in VASP, a plane-wave PAW code, using SCAN, a meta-GGA functional, with spin. DFT starts from a learned potential's guess (PET-MAD or PET-OMat) where that lies near the starting structure, and from the starting structure too where the guess goes far. A few collinear magnetic orders are tried wherever a moment survives, and the relaxation keeps the starting symmetry unless such an order lowers it. All this is at 0 K, for perfectly ordered crystals, without zero-point energy, spin–orbit coupling, a Hubbard U or long-range dispersion forces. VASP gives the energies, forces and stresses, and our own optimiser moves the atoms and the cell, with the stress corrected for the finite cutoff."}, "structure": {"cell": {"a": 10.641}, "sites": [["Ba", "2a", 0, 0, 0], ["Ba", "6c", 0.25, 0, 0.5], ["Cu", "6d", 0.25, 0.5, 0], ["Ge", "16i", 0.1832, 0.1832, 0.1832], ["Ge", "24k", 0, 0.1204, 0.3181]], "relaxed_in": "SCAN", "starting_structure": "a measured one from the Crystallography Open Database", "before_relaxation": {"space_group": "Pm-3n", "cell": {"a": 10.676}, "sites": [["Ba", "2a", 0, 0, 0], ["Ba", "6c", 0.25, 0, 0.5], ["Cu", "6d", 0.25, 0.5, 0], ["Ge", "16i", 0.1832, 0.1832, 0.1832], ["Ge", "24k", 0, 0.1194, 0.3148]]}}, "values": {"volume_Å3_per_atom": 22.32, "density_g_per_cm3": 6.04, "formation_energy_eV_per_atom": -0.336, "band_gap_eV": 0.0, "magnetic_order": "none"}, "measured": ["Measured at an unlisted temperature: a = 10.676 Å (Johnsen et al., Chemistry of Materials 18, 4633, 2006; COD 4002394). The relaxed volume is 1.0% smaller. In the measured cell, the relaxed fractional coordinates put every atom within 0.04 Å of its measured place."], "notes_on_the_results": {"notes": ["Relaxed Ba₄Cu₃Ge₂₀: space group Pm-3n, 54 atoms in the primitive cell, 22.32 Å³ per atom, 6.04 g/cm³", "Neighbours: Ba1 has 20 Ge (8 at 3.38 and 12 at 3.62 Å). Ba2 has 20 Ge (8 at 3.53, 8 at 3.96 and 4 at 4.10 Å) and 4 Cu at 3.76 Å. Cu has 4 Ge at 2.38 Å and 4 Ba at 3.76 Å. Ge1 has 4 Ge (1 at 2.46 and 3 at 2.51 Å), 4 Ba (1 at 3.38 and 3 at 3.96 Å) and 3 Cu at 3.96 Å [6 more Ge at 3.90 to 3.97 Å]. Ge2 has 1 Cu at 2.38 Å, 3 Ge (2 at 2.51 and 1 at 2.56 Å) and 4 Ba (2 at 3.53, 1 at 3.62 and 1 at 4.10 Å) [7 more Ge at 3.87 to 4.04 Å].", "Formation energy: −0.336 eV per atom, from bcc Ba (space group Im-3m), fcc Cu (space group Fm-3m) and Ge (space group Fd-3m).", "Magnetism: no moments survive from a start with parallel spins.", "Band gap (SCAN): none, so it is a metal. Its Fermi level lies about 0.2 eV below a gap of about 0.4 eV, with 2 holes between them for every 54 atoms. The density of states at the Fermi level, averaged over about 0.1 eV, is 0.29 per eV per atom."]}, "run_times": {"this_calculation": ["The learned potential PET-MAD, first guess at the structure, which DFT may not use (54 atoms): 14 s on 4 vCPUs (AMD EPYC).", "VASP, SCAN single point, 2 runs (54 atoms): 24 min (4 k-points, spin-polarised, light settings) and 45 min (54 k-points) on 16 vCPUs (AMD EPYC).", "The learned potential PET-OMat, finite-difference Hessian to precondition DFT's relaxation (54 atoms): 10 s on 4 vCPUs (AMD EPYC).", "VASP, SCAN relaxation (54 atoms, 3×3×3 k-mesh, 4 steps): 48 min on 32 vCPUs (AMD EPYC).", "VASP, SCAN single point with band energies (54 atoms, 54 k-points, bands at 26 k-points): 74 min on 32 vCPUs (AMD EPYC).", "Together these used 84 vCPU-hours."]}}